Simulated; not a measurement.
{"formula": "Zr3CrAl3Ge2", "space_group": "P-62m", "property": "orbital make-up of the electronic states", "method": {"name": "r²SCAN, with Löwdin's projections of the states", "program": "our DFT code", "known_error": "In our tests on 61 crystals, our DFT code and VASP agreed within 0.05 eV on a centre and 1 point on a share nine times in ten, but another choice of orbitals often changes a share by 10 to 60% of itself, and typically moves a centre by 0.1 eV, or by 0.3 for an early metal's d and 0.7 for a metal's p."}, "notes": ["Our DFT code projects the states on free atoms' orbitals, made orthogonal by Löwdin's method, and our own script averages over energy, so counts and shares are approximate.", "A shell's centre is the mean energy of the middle 80% of its filled states, over all its element's atoms, and its marks are the means around their 10% and 90% points. Its count includes its share of the bonds, so a formally empty shell has one too.", "Energies are from the Fermi level, and states are counted down to −17 eV. A shell may have gaps between its marks, so its centre is a mean and needn't be a level. Weight in a distant band can pull a mark far out, and the centre too.", "Densities of states are of both spins, and are converged to about 5%, except beside narrow peaks and in dips. Those at the Fermi level are averaged over about 0.1 eV, so beside a steep edge they take in its tail.", "The rest of the states lies in shells that aren't named, such as most elements' outer s, or in no orbital, as between the atoms. Most metals' empty p shells aren't projected on, so their neighbours' counts and shares take in part of that weight.", "The remaining notes are on the crystal's structure and ground state.", "r²SCAN puts the magnetic metals Cr, Fe and Co too low in energy beside many of their compounds, so one that has been made can seem unstable, most of all where that element is among its competing phases.", "r²SCAN can give a metal moments that are too large, or that the real one lacks, and can choose the wrong order."], "values": {"filled_shells": {"Zr 4d": {"electrons_per_atom": 3.1, "centre_eV": -2.49, "lower_mark_eV": -6.3, "upper_mark_eV": -0.4}, "Cr 3d": {"electrons_per_atom": 5.2, "centre_eV": -2.01, "lower_mark_eV": -3.8, "upper_mark_eV": -0.8}, "Al 3p": {"electrons_per_atom": 2.2, "centre_eV": -3.86, "lower_mark_eV": -8.8, "upper_mark_eV": -1.2}, "Ge 4s": {"electrons_per_atom": 1.2, "centre_eV": -9.86, "lower_mark_eV": -11.1, "upper_mark_eV": -5.4}, "Ge 4p": {"electrons_per_atom": 3.0, "centre_eV": -3.85, "lower_mark_eV": -6.6, "upper_mark_eV": -1.8}}, "states_at_the_fermi_level_per_eV_per_atom": 0.6, "mean_states_per_eV_per_atom_in_ranges_from_the_fermi_level": {"−1.5 to 0 eV": 0.48, "−0.3 to 0 eV": 0.38, "0 to 0.3 eV": 0.56, "0 to 1.5 eV": 0.69}, "shares_at_the_fermi_level_percent": {"Zr 4d": 71, "Cr 3d": 11, "Al 3p": 7, "Ge 4p": 4, "the rest": 7}, "states_at_the_fermi_level_per_eV_per_atom_of_its_element": {"Zr 4d": 1.29, "Cr 3d": 0.59, "Al 3p": 0.13, "Ge 4s": 0.007, "Ge 4p": 0.1}}, "structure": {"cell": {"a": 6.684, "c": 4.059}, "sites": [["Zr", "3f", 0.4198, 0, 0], ["Cr", "1a", 0, 0, 0], ["Al", "3g", 0.764, 0, 0.5], ["Ge", "2d", "1/3", "2/3", 0.5]], "relaxed_in": "r²SCAN", "starting_structure": "a calculated one from the Alexandria database"}, "ground_state": {"method": "r²SCAN", "program": "our DFT code", "energy_above_hull_meV_per_atom": 102, "magnetic_order": "antiferromagnetic"}, "notes_on_the_results": {"notes": ["Within 1.5 eV of the Fermi level the density of states, per eV and atom and averaged over about 0.1 eV, is highest (0.82) at −1.40 eV. Within 1.5 eV of the Fermi level it is lowest (0.20) at −0.30 eV."]}, "run_times": {"this_property": ["Our DFT code, r²SCAN single point with density of states (18 atoms, 180 k-points, 1,152-point k-mesh for the density of states, spin-polarised): 2.0 min on 16 vCPUs (Intel Xeon)."]}}